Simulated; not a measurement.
{"material": "amorphous B₅₇Li₃₅Al₈ oxide", "nominal_atomic_percent": {"Al": 3.72, "B": 26.51, "Li": 16.28, "O": 53.49}, "how_its_cells_were_made": "The learned potential PET-MAD-S 1.6 cooled 6 melts of about 100 atoms (starting temperature 2300 to 2700 K) at 64 to 75 K/ps, with its pressure corrected to DFT's, to 45% of their starting temperature, and then to 300 K in a few ps. VASP, in r²SCAN+rVV10 without spin, then relaxed each glass's atoms and volume at 0 K. Springs kept the hot anions from pairing. So fast a quench leaves more disorder than a real glass has, and the composition may really crystallise or unmix.", "caution": "Some of these results are doubtful; see the notes after them.", "cell": "Number 5 of 6. One cell's values scatter about the glass's.", "atoms_in_the_cell": {"Al": 4, "B": 27, "Li": 17, "O": 55}, "structure": {"method": "A learned potential's quench, last relaxed in r²SCAN+rVV10 by our DFT code.", "cubic_cell_side_angstrom": 10.203, "positions_angstrom": {"Al": [[3.31, 9.81, 3.97], [10.15, 2.48, 0.37], [7.73, 8.11, 1.24], [0.42, 4.91, 4.91]], "B": [[1.96, 4.08, 3.23], [2.18, 3.87, 9.51], [5.65, 8.23, 6.7], [7.77, 4.06, 0.11], [5.03, 6.49, 5.12], [4.07, 5.52, 9.78], [0.37, 6.52, 7.21], [1.6, 6.21, 9.25], [1.36, 2.73, 6.43], [1.99, 0.92, 8.09], [8.4, 0.19, 10.1], [6.21, 2.09, 6.32], [6.52, 9.34, 8.79], [3.91, 4.44, 1.75], [6.5, 6.2, 9.89], [7.25, 2.7, 8.26], [0.07, 7.51, 0.68], [8.46, 5.77, 6.24], [3.46, 8.0, 5.97], [9.86, 2.82, 3.01], [2.9, 2.29, 4.81], [5.41, 7.98, 3.19], [6.43, 4.54, 5.84], [8.63, 9.79, 5.21], [5.15, 2.25, 1.89], [2.45, 9.11, 1.73], [1.3, 9.36, 9.76]], "Li": [[4.3, 7.93, 9.05], [9.46, 0.97, 7.79], [4.55, 2.52, 9.09], [2.82, 5.06, 5.97], [8.55, 8.42, 7.62], [9.82, 5.35, 1.53], [2.45, 1.83, 1.74], [8.73, 2.87, 5.75], [2.7, 6.93, 3.9], [6.98, 2.86, 3.65], [4.3, 0.58, 6.7], [2.58, 6.42, 1.26], [5.92, 0.26, 1.14], [3.9, 0.33, 9.87], [6.26, 0.34, 4.05], [5.89, 5.79, 2.25], [8.61, 0.82, 2.66]], "O": [[5.98, 2.44, 7.67], [4.87, 3.61, 2.27], [4.84, 6.8, 3.69], [2.46, 2.76, 3.61], [3.43, 1.06, 4.93], [1.62, 2.74, 10.04], [6.16, 1.62, 2.54], [4.43, 1.68, 0.89], [9.16, 9.74, 6.35], [2.56, 4.39, 1.94], [9.05, 3.88, 0.51], [2.48, 0.04, 2.49], [0.13, 1.97, 2.04], [8.36, 2.5, 7.6], [3.57, 4.13, 9.52], [0.35, 3.36, 5.83], [0.88, 6.44, 0.4], [6.58, 8.62, 7.59], [1.06, 5.92, 6.25], [7.28, 5.22, 6.69], [4.32, 8.67, 6.88], [9.15, 6.59, 7.14], [4.35, 5.56, 1.07], [8.11, 9.83, 4.06], [0.38, 4.05, 3.15], [5.38, 5.1, 5.22], [7.14, 7.39, 9.93], [6.64, 3.19, 5.52], [9.33, 1.13, 9.9], [5.33, 6.0, 9.19], [2.65, 8.64, 5.12], [1.37, 4.81, 8.96], [2.08, 5.13, 4.16], [6.0, 7.42, 5.69], [7.09, 5.21, 0.53], [2.69, 3.02, 6.0], [2.52, 7.91, 2.26], [3.29, 1.09, 8.26], [6.01, 0.9, 5.83], [3.73, 6.67, 5.82], [2.46, 9.36, 0.31], [4.93, 9.22, 3.5], [8.93, 5.43, 5.02], [5.46, 9.52, 9.56], [1.13, 1.73, 7.33], [7.95, 9.88, 1.09], [1.21, 10.07, 8.61], [8.79, 2.55, 3.74], [9.25, 7.29, 1.56], [0.19, 8.73, 0.06], [7.05, 3.17, 9.56], [7.8, 9.91, 8.94], [0.98, 7.08, 8.29], [6.43, 7.75, 2.33], [3.04, 6.5, 9.47]]}}, "density": {"method": "The volume that VASP's r²SCAN+rVV10 gave after the learned potential's quench.", "known_error": "It was 4% from the measured density (root mean square) in 45 oxide glasses and dense films.", "g_per_cm3": 2.18}, "thermal_conductivity": {"method": "Calculated by the harmonic theory of Allen and Feldman, in r²SCAN+rVV10 without spin, by our plane-wave PAW DFT code. That relaxed the cell's atoms again at its volume, to 0.003 eV/Å, and found its force constants by perturbation theory, at 500 eV and Γ. They were interpolated to 4×4×4 wavevectors, with the long-ranged forces of the Born charges. A mode's diffusivity sums its couplings to the others by the heat flux, and we gave that sum's delta function a Gaussian's standard deviation of 1.6 meV, which is four spacings of the lower half of the modes. The modes have Bose–Einstein statistics, and the structure is frozen at every temperature. Anharmonicity, the long free paths of sound waves, any electrons' heat and a film's interfaces are left out.", "known_error": "It usually reads low, and it failed its check on films. For about 55 bulk oxide glasses at room temperature, it gave a median 0.8 of the measured value, and 0.65 to 1.1 for eight in ten. About a quarter of those were measured as diffusivities, which we multiplied by our own heat capacities. For 19 oxide and nitride films the median was 0.8 too, but that range was 0.5 to 1.6, and it predicted the changes between one laboratory's films no better than assuming none. In–Zn and In–Ga–Zn oxides read 0.45 to 0.75, and no oxide of Hf or Zr could be checked. Other temperatures are nearly unchecked, and the cold values can be much lower still, as Si₃N₄'s was at 100 K.", "at_300_k_w_per_m_k": 0.783, "along_x_y_and_z_at_300_k_w_per_m_k": [0.78, 0.764, 0.804], "by_temperature_w_per_m_k": {"100 K": 0.37, "150 K": 0.519, "200 K": 0.631, "250 K": 0.716, "300 K": 0.783, "400 K": 0.878, "500 K": 0.942, "600 K": 0.986}}, "dielectric_response": {"method": "Perturbation theory in r²SCAN+rVV10 by our DFT code, on a shifted 2×2×2 mesh, with the ions' part from the harmonic modes at Γ. One soft mode can dominate that part in a cell.", "known_error": "These weren't themselves checked against measurements. In 356 oxide cells both constants were a median 2% above those of a method in VASP, whose static constant erred by about 25% against measured oxides. That one was 1.6 to 1.8 times too high for five of nine films with much La or Zr, and only 0.4 to 0.6 of the four highest measured constants, those of Nb₂O₅, SrTa₂O₆, LaLuO₃ and a bismuth borate.", "electronic_dielectric_constant": 2.39, "static_dielectric_constant": 5.9, "mean_born_charges_e": {"Al": 2.72, "B": 2.13, "Li": 1.06, "O": -1.57}}, "notes_on_the_results": {"caution": ["In this cell, as last relaxed in r²SCAN+rVV10 by our DFT code, boron has only two neighbours within 2 Å at 1 of 27 sites. The learned potential's fast quench often leaves such atoms, which a real glass needn't have. In r²SCAN+rVV10, cells with them typically have a harmonic mode at 1,800 to 2,100 cm⁻¹, which cells without them lack."]}, "run_times": ["r²SCAN+rVV10 relaxation, perturbation theory with a field and Allen–Feldman sums in our DFT code (103 atoms): 320 s on 16 vCPUs (AMD EPYC)."]}